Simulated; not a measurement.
{"fragment": "H2", "formula": "H2", "covered_by": "(MeCp)*, 4 in the cell, or 2.2 a nm²", "abbreviations": {"MeCp": "methylcyclopentadienyl, C6H7"}, "face": "Ir(211)", "about": "Part of a network of reactions for the thermal atomic layer deposition of Ir on itself. The slab was cut from the crystal at rev-vdW-DF2's lattice (a = 3.859 Å), and is 8.5 Å thick, with its lowest 50% of atoms held. It has (111) terraces three atoms wide, between (100) steps. In rev-vdW-DF2's tests of this slab with Cl, CO and an adatom, a finer k-mesh than the energies' moved an energy of adsorption by up to 0.008 eV (0.4%), a wider cell (where the site was the same) by 0.009 eV (0.5%), and more held layers by 0.02 eV (1.2%), where the percentages are of those energies' mean size.", "method": "Plane-wave PAW DFT in our DFT code. rev-vdW-DF2 made the structures and vibrations, from starts that learned potentials proposed, and r²SCAN+rVV10, optB88-vdW and RPBE are single points on those structures. optB88-vdW is close kin to rev-vdW-DF2, so their agreement shows little. RPBE has no dispersion, so it binds large fragments too weakly, to the slab and to each other. A star marks what is adsorbed. Energies are electronic, with no zero-point energy unless they say so. PET-MAD ran with D3 dispersion. The slab is Ir120, with its lowest 60 atoms held, in a cell of 1.82 nm² by 25 Å, with a dipole correction. Its k-mesh is 2×2 shifted for structures and 2×2 shifted for energies, which are extrapolated from a Gaussian smearing of 0.2 eV. Each energy had a search for lower electronic states. rev-vdW-DF2's also tested for a magnet, and the other methods have spin only where it found one. In a bond or a structure the slab's atoms are marked (s) and the layer's (l), and z is from the slab's highest atom under the layer alone. Atoms count as bonded within 1.22 times the sum of their covalent radii plus 0.1 Å, and hollows of different stacking aren't told apart. Wavenumbers are with the slab held still, so by the reduced mass the stretch of a bond to one of its atoms is too low, by up to about half where that atom is much the lighter. The layer is held still too, so the stretch of a heavy atom's bond to one of its light atoms can be several times too low. The layer's copies are spectators, and whatever the equation names is added to them. Every structure has that same count, which stay whole on the slab but are arranged anew, and its energy is taken against the layer alone, as its own search arranged it, which needn't be the lowest way. What is added can squeeze the spectators into the rest of a small cell, which can cost more than on a wide face at this coverage. Only a metal atom that is added, bare or in a complex, may bond to spectators, and not if one of its ligands is their like. Any other bond to one counts as another species, and so as another step. Whether such a layer would form, or last at a process's temperature, isn't tested here.", "the_layer_alone_in_rev-vdW-DF2": {"copies_by_their_bonds": {"C to 1 Ir (×5)": 4}}, "known_errors": ["Against 9 binding energies of H, O and small molecules on Ru, Rh and Ir, derived from measurements, the mean absolute error was 0.33 eV (29% of the mean size) in rev-vdW-DF2, 0.49 (43%) in r²SCAN+rVV10, 0.33 (29%) in optB88-vdW and 0.29 (25%) in RPBE. In rev-vdW-DF2, all of them were too strong. RPBE's error is mostly that of NH₃ and two alkanes, which it binds too weakly or not at all. In rev-vdW-DF2, 7 differences between them of over 0.2 eV (0.61 on average) were 25% off, and 100% had the right sign. So rev-vdW-DF2 missed our pass mark (0.2 eV and 25%, with differences under 50% off and 85% right in sign). Trends between faces are barely tested. No measured case had a halogen, a precursor or a large ligand, or was on Mo or a compound.", "That check is of clean faces. Among spectators only two values were checked, water's binding among O on Ru and CO's barrier to burning among O on Rh (with 0.44 of a layer, against the measured 0.5), and the mean absolute error was 0.18 eV (20% of the mean size) in rev-vdW-DF2, 0.33 (37%) in r²SCAN+rVV10, 0.18 (21%) in optB88-vdW and 0.27 (30%) in RPBE. These are too few for a pass.", "A lower arrangement may exist. A fragment that is no step's reactant has seldom had such a start.", "Of 161 random states and tops on covered faces, a search twice as long from another seed found one lower by over 0.1 eV for 29 (18%), by 1.12 eV at most, and only a higher one for 25. It found one for 1 of the 2 that had none.", "In 14 random cases with no spin in the narrower cells, VASP's r²SCAN+rVV10 gave the saddles' heights over their two ends within 0.008 eV of this program's on average (1.0% of their mean size), and 0.04 eV at worst."], "search": "The learned potential PET-MAD relaxed 56 starts, and then 32 changes to the lowest. The starts brought the free molecule down onto the layer or into a hole in it, or took its poses from the clean face, so a lower form may lie behind a barrier. Some were set aside, as it broke up (7 starts). Another learned potential relaxed the lowest again. DFT relaxed 4 of the proposed structures.", "reaction": "H2(g) → H2*", "its_energy_eV": {"covered": {"rev-vdW-DF2": -0.12, "r²SCAN+rVV10": -0.12, "optB88-vdW": -0.15, "RPBE": 0.01, "range": "0.16 eV, of values near zero (0.03 eV without RPBE)", "signs": "too near zero to tell"}}, "in_rev-vdW-DF2": {"bonded": "it lies clear of the slab", "bonds_to_the_slab_Å": "none, and the nearest contact is 3.30 Å", "own_bonds_Å": {"H1–H2": 0.76}, "bader_charge_e": -0.02, "bader_charges_e": {"H1": 0.02, "H2": -0.04}, "work_function_eV": {"the_layer_alone": 3.85, "with_it": 3.85}, "wavenumbers_cm-1": "111 122 134 297 309 4198", "to_the_nearest_spectators_Å": ["H1–H(l) 2.81", "H2–H(l) 2.81", "H2–H(l) 3.06"], "structure_Å": "H1 0.00 0.00 2.11; H2 0.00 -0.05 2.86; H(l) 2.13 -1.83 2.29; H(l) -1.82 -2.14 2.45; H(l) -2.58 1.58 2.67"}, "notes": ["So that value says nothing of the layer's effect, and isn't given."], "doubts": ["Some of these results are doubtful; see the notes after them."], "notes_on_the_results": {"doubts": ["On PET-MAD 7 of 56 starts of H2* broke up, so it may split where it reaches the slab, as most of those starts put it in a ready hole in the layer. Its state is only the lowest that stayed whole."]}, "run_times": ["a search for a fragment's layers with the learned potential PET-MAD (224 atoms): 5,634 s on 16 vCPUs (AMD EPYC).", "anneals by molecular dynamics, and relaxations with a learned potential, and not DFT (172 atoms): 67 s on one shared H100.", "relaxations with a learned potential, and not DFT, 2 runs (172 to 174 atoms): 3 s each on one shared H100.", "rev-vdW-DF2 relaxation of a slab in our DFT code, 8 runs (172 to 174 atoms): 280 to 1,927 s each on 16 vCPUs (AMD EPYC, Intel Xeon).", "rev-vdW-DF2 single point on a slab in our DFT code, with a search for lower electronic states, 4 runs (172 to 174 atoms): 88 to 1,199 s each on 16 vCPUs (AMD EPYC, Intel Xeon).", "a search for a fragment's poses with the learned potential PET-MAD (122 atoms): 395 s on 16 vCPUs (AMD EPYC).", "a search for a fragment's poses among spectators with the learned potential PET-MAD (174 atoms): 623 s on 16 vCPUs (AMD EPYC).", "r²SCAN+rVV10 single point on a slab in our DFT code, with a search for lower electronic states, 2 runs (172 to 174 atoms): 282 to 308 s each on 16 vCPUs (AMD EPYC, Intel Xeon).", "optB88-vdW single point on a slab in our DFT code, with a search for lower electronic states, 2 runs (172 to 174 atoms): 130 to 132 s each on 16 vCPUs (AMD EPYC, Intel Xeon).", "RPBE single point on a slab in our DFT code, with a search for lower electronic states, 2 runs (172 to 174 atoms): 82 to 106 s each on 16 vCPUs (AMD EPYC).", "rev-vdW-DF2 force constants of an adsorbate by finite differences in our DFT code (174 atoms): 1,074 s on 16 vCPUs (Intel Xeon)."]}